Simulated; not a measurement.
{"formula": "YTiO3", "space_group": "Pnma", "property": "relaxed structure and ground state", "method": {"name": "LDA", "program": "dft", "in_general": "The crystal is relaxed with density functional theory in a plane-wave PAW code, using LDA, the local density approximation, with spin. DFT starts from a learned potential's guess (PET-MAD or PET-OMat) where that lies near the starting structure, and from the starting structure too where the guess goes far. A few collinear magnetic orders are tried wherever a moment survives, and the relaxation keeps the starting symmetry unless such an order lowers it. All this is at 0 K, for perfectly ordered crystals, without zero-point energy, spin–orbit coupling, a Hubbard U or long-range dispersion forces.", "caveats": ["The ground state's runs didn't search the filling of the open d or f shell, so a state of lower energy, perhaps with a gap, may have been missed.", "Its PAW files were made for PBE, and in tests two programs' LDA formation energies typically differed by 0.01 eV per atom, and by 0.02 in oxides."]}, "values": {"volume_Å3_per_atom": 10.92, "density_g_per_cm3": 5.62, "formation_energy_eV_per_atom": -3.603, "band_gap_eV": 0.0, "magnetic_order": "antiferromagnetic", "net_spin_moment_μB_per_formula_unit": 0.0, "largest_atomic_spin_moment_μB": 0.35}, "structure": {"cell": {"a": 5.585, "b": 7.509, "c": 5.208}, "sites": [["Y", "4c", 0.0743, 0.25, 0.4798], ["Ti", "4a", 0, 0, 0], ["O", "4c", 0.4609, 0.25, 0.6123], ["O", "8d", 0.1982, 0.556, 0.6895]], "relaxed_in": "LDA", "starting_structure": "a measured one from the Crystallography Open Database", "before_relaxation": {"space_group": "Pnma", "cell": {"a": 5.689, "b": 7.609, "c": 5.335}, "sites": [["Y", "4c", 0.0734, 0.25, 0.4789], ["Ti", "4a", 0, 0, 0], ["O", "4c", 0.4575, 0.25, 0.6209], ["O", "8d", 0.1906, 0.5582, 0.6903]]}}, "measured": ["Measured at 293 K: a = 5.689 Å, b = 7.609 Å and c = 5.335 Å (Hester et al., Acta Crystallographica B, 1997; COD 2101923). The relaxed volume is 5.4% smaller. In the measured cell, the relaxed fractional coordinates put every atom within 0.05 Å of its measured place."], "notes_on_the_results": {"notes": ["Relaxed YTiO₃: space group Pnma, 20 atoms in the primitive cell, 10.92 Å³ per atom, 5.62 g/cm³", "Neighbours: Y has 8 O at 2.22 to 2.64 Å [1 more O at 3.15 Å]. Ti has 6 O (2 at 1.98 and 4 at 2.00 Å) [TiO₆ octahedron]. O1 has 2 Ti at 1.98 Å (143° apart) and 2 Y at 2.22 and 2.27 Å. O2 has 2 Ti at 2.00 Å (145° apart) and 3 Y (1 at 2.28, 1 at 2.45 and 1 at 2.64 Å). The shortest Y–Ti distance is 3.03 Å, Y–Y 3.68 Å and Ti–Ti 3.75 Å.", "Formation energy: −3.603 eV per atom, from hcp Y (space group P6_3/mmc), ω-Ti (space group P6/mmm; LDA puts this form 24 meV per atom lower than hcp Ti) and O₂ molecules.", "Magnetism: antiferromagnetic, with no net moment. Spins are opposed in all of the Ti–Ti pairs at 3.75 Å and in none at 3.82 Å. The spins form alternating (010) layers, 3.8 Å apart. The pairs that O bridges at over 140° are Ti–O–Ti at 3.75 Å (143°), all opposed; and Ti–O–Ti at 3.82 Å (145°), all parallel. The moments within atomic spheres, whose radii are about 0.4 of each atom's shortest bond and so grow with it, are Ti ±0.35 μB.", "This is the lowest state found from 18 collinear starts. On the structure relaxed from parallel spins, rougher runs with fewer k-points give the states these energies in meV per Ti, by the share of Ti–Ti pairs that are opposed: this order (all at 3.75 Å and none at 3.82 Å), −4.8; none at 3.75 Å and half at 3.82 Å (0.2 μB on Ti), −1.1; half at 3.75 Å and none at 3.82 Å, −1.1; parallel (0.2 μB on Ti), 0. With each relaxed and with the full k-points, this state lies 6.4 meV per Ti below parallel spins. The list leaves out further states, from +0.4 up.", "Band gap (LDA): none, so it is a metal. The density of states at the Fermi level, averaged over about 0.1 eV, is 0.45 per eV per atom."]}, "run_times": {"this_calculation": ["LDA single point, 11 runs (20 atoms): from 4 s (90 k-points, light settings) to 45 s (90 k-points, spin-polarised, light settings) on 4 vCPUs (AMD EPYC), summing to 4.7 min.", "LDA single point, 17 runs (spin-polarised): from 11 s to 2.7 min (both of those: 20 atoms, 90 k-points, light settings) on 16 vCPUs, summing to 12 min.", "LDA relaxation, 3 runs (20 atoms, 200 k-points, spin-polarised, 6 steps): 48 s to 2.5 min each on 16 vCPUs, summing to 5.6 min.", "LDA single point with band energies (20 atoms, 420 k-points, bands at 311 k-points, spin-polarised): 2.5 min on 16 vCPUs (Intel Xeon).", "Together these used 5.8 vCPU-hours."]}}